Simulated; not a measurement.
{"subject": "Diffusion of one Ta adatom on Co(0001) under 1.5% of biaxial tension", "series": ["Adatoms on Co(0001) under 1.5% of biaxial tension, in which the adatom changes", "Ta adatoms on Co(0001), under strain, in which the biaxial strain changes"], "substrate": "The cell has Co₆₄ and one adatom, in 10.21 × 10.21 Å at 60°, and is 22.0 Å high. It was cut from the hcp crystal (a = 2.516 Å in RPBE, and r²SCAN+rVV10's c/a of 1.626), with close-packed rows along x, and its lowest 32 atoms are held. In RPBE the slab's moments of over 0.3 μB are all parallel. The clean slab was relaxed in each semilocal method, also from one random shake, which found nothing lower by over 0.02 eV. No other reconstruction was tried, whatever the real face does.", "method": {"RPBE": "Plane-wave PAW in the DFT code, with a cutoff of 420 eV (the middle of a smooth one), 3 × 3 k-points centred on Γ, Gaussian smearing of 0.15 eV extrapolated to zero, and a dipole correction. Spin is collinear, with a free moment. Each site and saddle is converged to 0.03 eV/Å on DFT's own forces, and each saddle's DFT curvature along its path is negative or nearly zero, unless a doubt says otherwise. Forces had an SCF tolerance of 1e-6 eV an atom, which is looser than the default. Each energy had the default, and the program's search for lower electronic states. In a magnetic slab that search keeps the order of the slab's moments.", "r²SCAN+rVV10": "Converged in the same way at its own lattice constant (-2.1%), with a cutoff of 510 eV. Its points began at RPBE's, and it had no search of its own for other sites or paths.", "search": "The learned potential PET-OMat-S v1.0.0, corrected to this case's 12 RPBE points, proposed the structures. From 6 unlike places it found 2 sites and traced 2 paths between sites, and 4 exchanges with one surface atom, of which DFT followed the lowest if it came within about 0.6 eV of the hops. Every energy here is DFT's, but which sites a saddle joins, and the stability of each point in other directions, rest on that corrected potential. An exchange that DFT didn't follow can still end far below the adatom's lowest site.", "left_out": "The energies have no zero-point or thermal part, and no spin–orbit coupling. The cell is neutral, and the surface has no defects but those named."}, "known_errors": ["No measurement on a strained, capped, alloyed or partly covered metal was compared. Against 87 measured barriers on flat faces, mostly of metals, r²SCAN+rVV10's median error is 26% (0.08 eV), more often too high than too low, which misses our mark of 20%. Between cases that share an adatom or a substrate and differ by over 0.1 eV, it has the right order in 169 of 186 pairs, with a mean error of 47% of the mean difference. The measurements have errors too, and those of different laboratories sometimes differ severalfold. On the 67 that all three have, the median errors are 25% in r²SCAN+rVV10, 26% in PBEsol and 19% in RPBE.", "Against 26 measured adsorption energies of metal atoms, nearly all on metals, r²SCAN+rVV10's median error is 26% (0.53 eV; always guessing the measured median gives 15%), and it binds too strongly in 21. That misses our mark of 10%.", "A harder search from other starts, begun on another potential, was made for 24 random cases of this sort. It changed none of 31 barriers by over 0.03 eV, and 2 more had a value in only one of the searches. Rearranged structures are only met by chance, and it met one over 0.1 eV below the usual search's lowest in 1 of those cases. In one its lowest site was 1.6 eV (20%) higher.", "In 15 random cases on flat metals, two more layers with a finer k-mesh and more vacuum changed barriers by a mean of 0.01 eV (2% of their mean size) and at most 0.03 eV, and adsorption energies by a mean of 0.04 eV (1% or less of their mean size) and at most 0.14 eV. In 1 case the larger cell gave no barrier. In one more the two cells' lowest sites were unlike structures, 2.8 eV apart.", "In 11 random cases on flat metals, a wider cell changed barriers by a mean of 0.01 eV (3% of their mean size) and at most 0.07 eV, and adsorption energies by a mean of 0.04 eV (1% of their mean size) and at most 0.11 eV. In one more the two cells' lowest sites were unlike structures, 1.1 eV apart."], "meanings": "An adsorption energy is from the clean slab and the free atom, and is negative where the atom binds. A barrier for hopping is the highest saddle on the lowest route that was found from the adatom's lowest site to a copy of it, less that site's energy. A structure counts as rearranged, and not as a site, if an atom of the slab has left its place, or if the adatom lies over 2 Å below where it would touch the slab from above (by covalent radii).", "energies_eV": {"barrier for hopping, in the easiest direction": {"RPBE": 0.291, "r²SCAN+rVV10": 0.267}, "adsorption energy": {"RPBE": -6.037, "r²SCAN+rVV10": -6.545}}, "rates_per_second": {"about": "At 25, 100, 250 and 400 °C, for crossing one copy of that saddle from the site that its barrier counts from, by transition-state theory with no tunnelling or recrossing. Every method takes RPBE's prefactors, which treat the adatom alone, on a held slab, as a quantum harmonic oscillator. The prefactors haven't been checked against measurements, and an error of 0.1 eV in a barrier changes a rate 49-fold at 25 °C and 5.6-fold at 400 °C.", "hopping, in the easiest direction": {"prefactor": "2.1e12, 2.1e12, 2.1e12, 2.1e12 (from vibrations of 2.2, 2.2 and 5.0 THz at the site, and 2.4 and 4.8 THz across the saddle)", "RPBE": "2.5e7, 2.5e8, 3.3e9, 1.4e10", "r²SCAN+rVV10": "6.4e7, 5.2e8, 5.6e9, 2.1e10"}}, "routes_in_RPBE": {"barrier for hopping, in the easiest direction": "Routes of this height span the whole plane. On the corrected potential one of them has 2 moves, of 1.5 and 1.5 Å, and advances by (-2.6, 0.0) Å."}, "sites_and_saddles_in_RPBE": {"lowest site": {"place": "an hcp hollow (above an atom of the second layer)", "nearest_neighbours_A": "3 Co at 2.28", "height_over_the_clean_slab's_outermost_atom_A": 1.68, "most_displaced_atom_of_the_slab": "Co, by 0.09 Å", "adatom's_Bader_charge_e": 0.67, "adatom's_Hirshfeld_moment_muB_along_the_top_layer's": -0.78, "change_in_the_work_function_eV": -0.83, "atoms_around_the_adatom_A": "Ta 0.00 0.00 0.00; Co 0.00 1.56 -1.66; Co 1.35 -0.78 -1.66; Co -1.35 -0.78 -1.66; Co 2.53 1.46 -1.64; Co -2.53 1.46 -1.64; Co 0.00 -2.92 -1.64; Co 0.00 0.00 -3.63"}, "saddle of the hop": {"energy_over_the_lowest_site_eV": 0.291, "place": "0.4 Å from an fcc hollow (above no atom of the second layer)", "nearest_neighbours_A": "2 Co at 2.24, 1 Co at 2.43", "height_over_the_clean_slab's_outermost_atom_A": 1.71, "most_displaced_atom_of_the_slab": "Co, by 0.12 Å", "adatom's_Bader_charge_e": 0.65, "adatom's_Hirshfeld_moment_muB_along_the_top_layer's": -0.86, "change_in_the_work_function_eV": -0.84, "adatom's_rough_share_of_the_motion_along_the_path": 0.8, "atoms_around_the_adatom_A": "Ta 0.00 0.00 0.00; Co 1.03 1.02 -1.71; Co -0.37 -1.40 -1.71; Co -1.57 0.90 -1.62; Co 2.19 -1.27 -1.65; Co -0.32 3.12 -1.68; Co -2.87 -1.29 -1.69; Co 0.96 -0.56 -3.66; Co 3.52 0.91 -1.71; Co 0.96 -3.51 -1.71; Co -0.32 1.65 -3.67; Co -1.60 -0.56 -3.67"}, "other site 1": {"energy_over_the_lowest_site_eV": 0.279, "place": "an fcc hollow (above no atom of the second layer)", "nearest_neighbours_A": "3 Co at 2.29", "height_over_the_clean_slab's_outermost_atom_A": 1.74, "most_displaced_atom_of_the_slab": "Co, by 0.07 Å", "adatom's_Bader_charge_e": 0.66, "adatom's_Hirshfeld_moment_muB_along_the_top_layer's": -0.86, "change_in_the_work_function_eV": -0.86, "atoms_around_the_adatom_A": "Ta 0.00 0.00 0.00; Co -1.32 0.77 -1.70; Co 0.00 -1.53 -1.70; Co 1.33 0.77 -1.70; Co -2.53 -1.46 -1.70; Co 2.54 -1.46 -1.70; Co 0.00 2.93 -1.71; Co -1.28 -0.74 -3.70; Co 0.00 1.48 -3.70; Co 1.28 -0.74 -3.70"}}, "clean_surface": {"work_function_eV": {"RPBE": 4.68, "r²SCAN+rVV10": 5.02}, "top_layer's_d_band_centre_from_the_Fermi_level_eV": {"RPBE": {"Co": -1.34}}, "largest_Hirshfeld_moment_of_an_atom_muB": {"RPBE": 1.81, "r²SCAN+rVV10": 1.88}}, "free_atom": {"moment_muB": {"RPBE": 3.0, "r²SCAN+rVV10": 3.0}}, "run_times": ["r²SCAN+rVV10 relaxation of a bulk metal in the DFT code (2 atoms): 14 s on 8 vCPUs (AMD EPYC).", "r²SCAN+rVV10 relaxation of a clean slab (64 atoms): 368 s on 16 vCPUs (AMD EPYC).", "RPBE relaxation of a bulk metal in the DFT code (2 atoms): 13 s on 8 vCPUs (AMD EPYC).", "RPBE relaxation of a clean slab, 2 runs (64 atoms): 44 to 625 s each on 16 vCPUs (AMD EPYC, Intel Xeon).", "search for sites and paths on the learned potential PET-OMat-S v1.0.0 (65 atoms): 87 s on 8 vCPUs (AMD EPYC).", "RPBE single points that steer the search in the DFT code, 2 runs (65 atoms): 20 to 28 s each on one H100.", "search for sites and paths on the learned potential PET-OMat-S v1.0.0, corrected to the DFT points so far, 3 runs (65 atoms): 52 to 167 s each on 8 vCPUs (Intel Xeon).", "RPBE points that settle a minimum, and its search for lower states, in the DFT code, 2 runs (65 atoms): 40 to 45 s each on one H100.", "RPBE points that settle a saddle, and its search for lower states, in the DFT code (65 atoms): 39 s on one H100.", "RPBE single point of a clean slab, with the search for lower states, in the DFT code (64 atoms): 212 s on 16 vCPUs (Intel Xeon).", "RPBE states of a free atom in the DFT code (1 atoms): 17 s on 8 vCPUs (AMD EPYC).", "RPBE single points for the adatom's vibrations in the DFT code, 2 runs (65 atoms): 30 s each on one H100.", "r²SCAN+rVV10 single point of a clean slab, with the search for lower states, in the DFT code (64 atoms): 313 s on 16 vCPUs (AMD EPYC).", "r²SCAN+rVV10 states of a free atom in the DFT code (1 atoms): 64 s on 8 vCPUs (AMD EPYC).", "r²SCAN+rVV10 points that settle a minimum, and its search for lower states, in the DFT code, 2 runs (65 atoms): 36 to 65 s each on one H100.", "r²SCAN+rVV10 points that settle a saddle, and its search for lower states, in the DFT code (65 atoms): 55 s on one H100."]}